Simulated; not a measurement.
{"film": "amorphous In–Ga–Zn oxide (In:Ga:Zn = 2:1:3)", "defect": "one H in an oxygen vacancy", "method": "Plane-wave PAW DFT in VASP 6.6.1, with the potentials In_d, Ga_d_GW, Zn, O and H, at 450 eV, in a periodic amorphous cell of about 72 metal atoms, made self-consistent at the one k-point (¼, ¼, ¼). Each run begins with a rough one in PBEsol, which in a charged cell gives a BRMIX warning, as it starts from neutral atoms. Every run is a single point at a structure that r²SCAN relaxed in our DFT code, in a cell that a learned potential had quenched. A defect's structure is a minimum from a search about one site. It needn't be the lowest there, nor its charge the stable one. The cell has one defect for about 100 O, and a uniform background cancels any charge. Its O are matched to the perfect film's by the least movement, which also names any vacant site, and a distance from the defect is from the nearest of that site and its H. r²SCAN and LAK are meta-GGAs, and HSE06 is a screened hybrid. A shift is a core electron's binding energy, as XPS sees it, less its element's mean in the perfect cell. An initial-state shift has no hole, and is that of the depth of r²SCAN's 1s level, for the metals too. A shift with the hole comes from the cost in total energy of taking an electron from one atom's O 1s, In 3d, Ga 2p or Zn 2p shell and out of the cell, while the valence electrons relax, without spin, and the atoms and the other core electrons are held. That cost less the 1s level's depth is set against its mean over eight O, or two atoms of that metal, drawn at random from the perfect cell, and the difference is added to the initial-state shift. A defect's cell is aligned with the perfect one on the levels of the half of the atoms that lie furthest from the defect. The atoms described are any hydroxyl's O, the nearest metal to any H on metal and, where electrons are trapped, the nearby metal or pair of metals whose spheres gain most s electrons in r²SCAN. Beside an H, those must also match the metals that hold the electrons in our DFT code. If that leaves no O or no metal, the most changed one is added, which is that within 4 Å whose 1s level the defect moves most, up or down. In, Ga and Zn count as bonded to O within 2.65, 2.35 and 2.5 Å, and to H within 2.45, 2.2 and 2.25, and H to O within 1.3.", "film's_making": "The film is modelled by 7 cubic, periodic and stoichiometric cells of 162 atoms, with no surface and no hydrogen of their own. A learned potential cooled each from a melt, at 10 K/ps from 1,900 to 700 K, at no pressure. 3 more of this film's cells were dropped for beginning to crystallise. r²SCAN relaxed the cells to zero pressure, though a cube keeps a shear stress of about 1 GPa, and aged them: it put a vacancy (neutral, and +2) or a proton at each O, or a hydride beside each metal atom, relaxed, undid that and relaxed again, and kept any form that was over 0.04 eV lower with no O–O or metal–metal bond. A wider search can still find lower ones. A sputtered or ALD film isn't made so, and its structure may differ.", "known_errors": "An initial-state shift can have the wrong sign beside a defect: in our first 450 or so defects, r²SCAN's hole added 0.4 to 1.0 eV at a hydroxyl, and took 0.3 to 1.0 eV from a metal with trapped electrons, 0.2 ± 0.1 from a hydride's metal and 0.1 ± 0.2 from an O beside a vacancy. Beside a charged defect that was alone, with no free carriers, the shifts would be roughly 0.2 eV higher for each positive charge and lower for each negative one, which can be 100% of them, and that isn't added. The few drawn atoms leave the zero of the shifts with a hole unsure by about 0.04 eV, or 8% of a shift of 0.5 eV. In five defects' cells, a cutoff of 600 eV or four k-points moved r²SCAN's shifts by at most 0.01 eV, or 2% of their mean size. Between gases, such shifts were within about 5% of those of PySCF with all electrons, though each metal had only two or three gases. No larger cell was tried, and no second code has repeated a film.", "lab_check": "Against hydroxyls' measured O 1s shifts in eight crystalline hydroxides and oxyhydroxides, r²SCAN's were 14% (0.16 eV) off on average, mostly too small, which passes our bar of 25%. LAK's and HSE06's were 12% off. In amorphous InGaZnO₄, ZnGa₂O₄ and ZnAl₂O₄, seven separations of O 1s from a metal's line, less the same in that metal's own oxide, were 92% (0.23 eV) off in r²SCAN, which misses that bar, though the sources themselves scatter by 0.1 to 0.3 eV. The shifts of metal–metal bonds in GaSe and InSe had the right sign and were 33% too small, but are too few for a test. No shift at a vacancy or a hydride was checked.", "series": "XPS shifts: single H atoms in oxygen vacancies in amorphous In–Ga–Zn oxide (In:Ga:Zn = 2:1:3)", "cell": {"name": "cell 7, site 161, from a later search", "atoms_with_no_defect": "In24 Ga12 Zn36 O90", "side_Å": 12.76, "film's_density_g/cm³": 6.06}, "charge": "−1", "hydrogen_is": "H on metal", "metals_about_the_vacant_site_in_the_perfect_film": "In2Zn2", "atoms_within_4_Å_of_the_defect_or_described_below,_by_their_numbers_in_this_cell,_xyz_in_Å": "the vacant site: 0.65 1.55 -0.64; H 161: 0.00 0.00 0.00; In 9: 0.42 2.87 -0.40; Zn 56: 1.28 -0.13 0.96; Zn 60: -0.38 -1.78 -0.37; In 11: 1.35 1.87 -2.76; O 75: -2.06 -0.56 -1.22; O 100: 1.67 -1.87 0.01; O 120: -2.06 1.15 1.10; O 93: 0.02 3.19 1.58; O 104: -1.32 -2.12 1.36; O 150: -1.58 3.24 -1.21; Ga 29: -2.23 -0.52 1.79; Zn 63: -2.47 1.35 -0.84; O 121: 2.15 -0.08 -2.67; Zn 61: 3.28 2.79 0.32; O 117: 3.04 0.93 1.18; O 140: 0.93 -0.31 2.91; O 94: -0.54 1.09 -3.49; O 96: 0.95 4.12 -2.51; O 138: 3.34 2.91 -1.69; Zn 44: -1.17 -0.66 -2.98; O 133: 2.17 4.50 0.34; Zn 57: 2.91 -1.44 -1.47; O 146: -0.50 -3.41 -1.36; Ga 24: -1.66 2.69 2.08", "about_this_form": ["In r²SCAN this form's highest filled level lies over the conduction edge or within 0.3 eV of it, so in a larger cell the band may take its electrons.", "Its H is bonded as at charge +1, and metals nearby trap the two further electrons. Except in Ga-rich films with no In, such forms nearly always lie over their site's form at +1 in HSE06, even with the Fermi level at the conduction edge."], "atoms": [{"line": "O 1s of atom 96", "is": "the most changed O within 4 Å", "neighbours_(and_how_many_O_each_metal_has)": "In at 2.05 Å (6 O), In at 2.07 Å (6 O), In at 2.29 Å (5 O), In at 2.50 Å (4 O)", "from_the_defect_Å": 3.19, "in_the_perfect_film": "In at 2.12 Å (6 O), In at 2.13 Å (6 O), In at 2.21 Å (6 O), In at 2.26 Å (6 O)", "moved_from_there_Å": 0.16, "initial-state_shift_in_r²SCAN_eV": -0.34, "of_which_the_change_from_the_perfect_film_eV": -0.5, "shift_with_the_hole_eV": {"r²SCAN": -0.71, "LAK": -0.74, "HSE06": -0.74}}, {"line": "Zn 2p of atom 56", "is": "the nearest metal to an H on metal", "neighbours": "O at 1.99, 2.02 and 2.06 Å; H at 1.61 Å; nearest metal Zn at 2.69 Å", "from_the_defect_Å": 1.61, "in_the_perfect_film": "O at 1.98, 2.03, 2.04 and 2.09 Å; nearest metal Zn at 3.07 Å", "moved_from_there_Å": 0.46, "initial-state_shift_in_r²SCAN_eV": 0.64, "of_which_the_change_from_the_perfect_film_eV": 0.32, "shift_with_the_hole_eV": {"r²SCAN": 0.29, "LAK": 0.28, "HSE06": 0.28}}, {"line": "In 3d of atom 9", "is": "a metal with a share of the trapped electrons", "neighbours": "O at 2.05, 2.18, 2.50 and 2.50 Å; nearest metal In at 2.72 Å", "from_the_defect_Å": 1.36, "in_the_perfect_film": "O at 2.05, 2.14, 2.21, 2.21, 2.22 and 2.22 Å; nearest metal In at 2.93 Å", "moved_from_there_Å": 0.84, "s_electrons_gained_in_r²SCAN": 0.23, "initial-state_shift_in_r²SCAN_eV": 0.15, "of_which_the_change_from_the_perfect_film_eV": 0.51, "shift_with_the_hole_eV": {"r²SCAN": -0.57, "LAK": -0.58, "HSE06": -0.61}}, {"line": "In 3d of atom 11", "is": "a metal with a share of the trapped electrons", "neighbours": "O at 2.09, 2.11, 2.17, 2.29 and 2.49 Å; nearest metal In at 2.72 Å", "from_the_defect_Å": 2.26, "in_the_perfect_film": "O at 2.09, 2.12, 2.17, 2.23, 2.26 and 2.35 Å; nearest metal In at 3.21 Å", "moved_from_there_Å": 0.11, "s_electrons_gained_in_r²SCAN": 0.08, "initial-state_shift_in_r²SCAN_eV": -0.27, "of_which_the_change_from_the_perfect_film_eV": 0.04, "shift_with_the_hole_eV": {"r²SCAN": -0.75, "LAK": -0.81, "HSE06": -0.8}}], "other_atoms_within_4_Å": {"columns": "the atom (and its neighbours), its distance from the defect in Å, its initial-state shift in r²SCAN, and the change in that from the perfect film, in eV", "rows": ["Zn 60 (4 O and 1 H, was 4 O) 1.86 0.09 0.17", "O 75 (Zn4) 2.46 0.23 -0.23", "O 100 (Zn4) 2.51 -0.14 -0.48", "O 120 (Ga2Zn) 2.61 0.12 -0.07", "O 93 (In2Ga) 2.83 -0.24 -0.04", "O 104 (InGaZn2) 2.84 0.47 -0.08", "O 150 (In3Zn) 2.85 -0.10 0.06", "Ga 29 (4 O) 2.91 0.32 0.00", "Zn 63 (4 O, was 5 O) 2.94 0.39 0.38", "O 121 (InGaZn) 3.00 -0.36 -0.03", "Zn 61 (4 O) 3.06 0.31 0.09", "O 117 (InGaZn2) 3.06 0.95 0.17", "O 140 (In3Zn) 3.07 -0.02 0.02", "O 94 (InZn2, was InZn3) 3.12 -0.53 -0.38", "O 138 (In2GaZn) 3.20 -0.11 -0.19", "Zn 44 (4 O) 3.26 0.17 -0.06", "O 133 (In4Zn, was In3Zn) 3.46 -0.25 -0.19", "Zn 57 (4 O) 3.56 -0.23 -0.22", "O 146 (In2Zn) 3.71 -0.46 -0.18", "Ga 24 (4 O) 3.75 -0.25 -0.14"]}, "initial-state_shifts_in_r²SCAN_of_the_cell's_89_O": {"mean_change_from_the_perfect_film_of_the_14_within_4_Å_eV": -0.15, "greatest_eV": {"here": 0.95, "at_the_same_sites_in_the_perfect_film": 0.89}, "number_over_+0.8_eV": {"here": 1, "at_the_same_sites_in_the_perfect_film": 1}}, "rough_addition_to_the_shifts_beside_the_defect_if_it_were_alone,_with_no_background_or_free_carriers,_as_a_point_charge_in_the_film's_calculated_static_permittivity_eV": -0.18, "mean_seconds_for_one_hole_on_16_vCPUs,_with_the_last_two_starting_from_r²SCAN's_orbitals": {"the start in PBEsol": 223, "r²SCAN": 330, "LAK": 446, "HSE06": 2323}, "run_times": ["r²SCAN ground state, with core levels and field gradients, in VASP, 2 runs (162 atoms): 465 to 508 s each on 16 vCPUs (Intel Xeon).", "single points with a core hole in r²SCAN, then LAK, then HSE06, in VASP, 4 runs (162 atoms): 3,010 to 3,708 s each on 16 vCPUs (AMD EPYC, Intel Xeon).", "LAK ground state, with core levels and field gradients, in VASP (162 atoms): 636 s on 16 vCPUs (AMD EPYC).", "HSE06 ground state, with core levels and field gradients, in VASP (162 atoms): 2,649 s on 16 vCPUs (AMD EPYC)."]}